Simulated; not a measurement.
{"formula": "BaLa2Te3", "space_group": "P-3m1", "property": "phonon-limited electrical resistivity", "method": {"name": "Harmonic phonons and their coupling to the electrons by linear response in PBEsol, with spin–orbit coupling, and then the Boltzmann equation, whose result our own script scales to the converged plasma energy", "program": "dft", "known_error": "In our tests on 16 heavy metals it gave 0.6 to 1.3 times the measured resistivities, and typically 0.85 times."}, "notes": ["The mesh of phonons stands for a supercell 11 Å wide. The electrons' smearing of 0.4 eV, with which the phonons were calculated, can hide a weak charge-density wave. For the sums over the Fermi surface, the phonons and their coupling were interpolated onto a much denser mesh.", "The resistivity that is given without an axis is the inverse of the conductivity's mean over directions, the mean free path is a mean too, and the plasma energy a root mean square.", "In our tests on 19 superconductors, which were without spin–orbit coupling, λ in PBEsol missed the value inferred from experiment by a factor of 1.4 on average.", "It's in PBEsol since we don't run r²SCAN's linear response with spin–orbit coupling."], "caution": "Some of these results are doubtful; see the notes after them.", "values": {"resistivity_300K_microohm_cm": 40, "resistivity_by_axis_300K_microohm_cm": {"a": 35, "c": 57}, "resistivity_rise_300K_percent_per_K": 0.34, "resistivity_77K_microohm_cm": 8.4, "resistivity_of_8nm_wire_along_best_of_three_axes_300K_microohm_cm": 59, "current_weighted_mean_free_path_300K_nm": 7.4, "drude_lifetime_300K_fs": 14, "electronic_thermal_conductivity_by_wiedemann_franz_300K_W_per_m_K": 18, "plasma_energy_eV": 3.0, "plasma_energy_by_axis_eV": {"a": 3.2, "c": 2.3}, "root_mean_square_fermi_speed_1e6_m_per_s": 0.48, "states_of_both_spins_at_fermi_level_per_eV_per_atom": 0.51, "electron_phonon_coupling_lambda": 0.28, "transport_electron_phonon_coupling": 0.32, "phonon_energy_below_which_half_of_the_transport_coupling_lies_meV": 10, "phonon_energy_below_which_half_of_the_resistivity_at_77K_lies_meV": 9.7}, "structure": {"cell": {"a": 4.669, "c": 11.56}, "sites": [["Ba", "1a", 0, 0, 0], ["La", "2d", "1/3", "2/3", 0.3479], ["Te", "1b", 0, 0, 0.5], ["Te", "2d", "1/3", "2/3", 0.8153]], "relaxed_in": "r²SCAN+rVV10", "starting_structure": "a calculated one from the Open Quantum Materials Database"}, "ground_state": {"method": "r²SCAN+rVV10", "program": "dft", "energy_above_hull_meV_per_atom": 15, "magnetic_order": "none"}, "notes_on_the_results": {"notes": ["The values aren't for the structure given, but for the one to which it relaxes again in PBEsol without dispersion forces or spin–orbit coupling, where its volume is 3.4% smaller.", "In μΩ cm, the resistivity is 1207 times the transport coupling, λ_tr, over the square of the plasma energy in eV, times 0.98 for how fully 300 K excites the phonons, and times 0.94 for the rest: the current favours the states that scatter least, and the bands change within kT of the Fermi level. The rise with temperature and the value at 77 K are by Ziman's formula, which at 77 K lay 10 to 80% above the full Boltzmann equation in our tests.", "The wire is a square one along a, the best of three directions at right angles, whose walls scatter every electron diffusely. Wires in other directions may differ: in our two tests on cubic metals, they gave up to 7% more in NiAl, and about twice as much in ReO₃.", "The mean free path isn't scaled to the converged plasma energy, and its convergence with the mesh for the Fermi surface wasn't checked. With an eighth of the points on the mesh for the Fermi surface, the resistivity comes out 2% lower, and changes by up to 2% along single directions, and the wire's differs by 1%. The full mesh's density of states is within 3% of the converged one. The phonons' own mesh wasn't refined. The phonons were calculated directly at none of the wavevectors that would double the primitive cell, so an instability there could be missed."]}, "run_times": {"this_property": ["PBEsol single point (6 atoms, 50 k-points): 5 s on 4 vCPUs (Intel Xeon).", "PBEsol relaxation (6 atoms, 243 k-points, 5 steps): 18 s on 4 vCPUs (Intel Xeon).", "PBEsol relaxation (6 atoms, 605 k-points, 5 steps): 14 s on 16 vCPUs (Intel Xeon).", "PBEsol+SOC DFPT electron–phonon coupling with its ground state, Boltzmann resistivity and Eliashberg equations (6 atoms, 243 k-points, 9-point q-mesh, 4,608-point fine k- and q-mesh): 38 min on 60 vCPUs (Intel Xeon).", "Together these used 38 vCPU-hours."]}}